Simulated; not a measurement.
{"formula": "Cs3Fe2Br8", "space_group": "C2/m", "property": "band gap", "method": {"name": "HSE06, without phonons or spin–orbit coupling", "program": "dft", "known_error": "In our tests on 44 magnetic insulators of 3d metals, HSE06 missed the measured gap, mostly an edge of absorption, by 0.7 eV on average, and was usually too wide."}, "notes": ["Whether the gap is direct is judged in the zone of the magnetic cell, which is twice as large as the crystal's primitive cell and folds its bands.", "HSE06 can hold up moments and open a false gap in a compound that is really a metal, as many with one d electron or a mixed valence are.", "The remaining notes are on the crystal's structure and ground state.", "r²SCAN+U+rVV10 can choose the wrong magnetic order, or give one to a crystal that really has none.", "With a U, an order of the d orbitals can distort a crystal far more than it really does."], "caution": "Some of these results are doubtful; see the notes after them.", "structure": {"cell": {"a": 13.132, "b": 7.519, "c": 10.633, "beta": 113.2}, "sites": [["Cs", "2a", 0, 0, 0], ["Cs", "4i", 0.2077, 0, 0.6228], ["Fe", "4i", 0.4096, 0, 0.2256], ["Br", "4i", 0.264, 0, 0.3079], ["Br", "4i", 0.33, 0, 0.9811], ["Br", "8j", 0.0241, 0.2449, 0.3157]], "relaxed_in": "r²SCAN+U+rVV10 (U = 2.5 eV on Fe)", "starting_structure": "a calculated one from the Alexandria database"}, "values": {"band_gap_eV": 0.76, "gap_type": "indirect, but nearly direct", "least_direct_gap_eV": 0.78, "sizes_of_the_largest_moments_within_atomic_spheres_μB": {"Fe": 3.96, "Br": 0.14}}, "ground_state": {"method": "r²SCAN+U+rVV10", "program": "dft", "energy_above_hull_meV_per_atom": 49, "band_gap_eV": 0.0, "magnetic_order": "antiferromagnetic", "kind_of_order_is_decided_in_this_method": false}, "notes_on_the_results": {"notes": ["HSE06's state is the lower of two that were found with the d or f orbitals filled differently, by 10 meV per atom.", "The structure was relaxed as a metal's, since r²SCAN+U+rVV10 leaves it no gap.", "The remaining notes are on the crystal's structure and ground state.", "The crystal's relaxation began in space group R-3m with 13 atoms in the primitive cell, and didn't keep that symmetry.", "Another structure of this formula, one from Alexandria in space group R3m, lies 7 meV per atom below the crystal.", "The magnetic order is undecided, since the lowest states are too close to rank with confidence.", "The ground state's Fermi level lies less than 0.1 eV above a gap of about 1.1 eV, with 2 electrons between them for every 26 atoms, and less than 0.1 eV below a gap of about 1.6 eV, with 2 holes between them for every 26 atoms.", "The crystal comes out as a metal with its U, which suits insulators: a U favours moments, and an order of charges or orbitals that would open a gap can be missed."]}, "run_times": {"this_property": ["HSE06 single point with band energies, 3 runs (26 atoms, 6 k-points, bands at 7 k-points, spin-polarised): 92 s to 2.0 min each on 32 vCPUs (Intel Xeon), summing to 5.3 min.", "PBEsol+U single point, 2 runs (26 atoms, 4 k-points, spin-polarised): 29 to 37 s each on 4 vCPUs (Intel Xeon).", "PBEsol+U search for the lowest filling of the orbitals (26 atoms, 4 k-points, spin-polarised, light settings): 8.6 min on 4 vCPUs (Intel Xeon).", "Together these used 3.5 vCPU-hours."]}}